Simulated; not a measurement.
{"formula": "K3P11", "space_group": "Pbcn", "property": "electric field gradients and quadrupole couplings", "method": {"name": "r²SCAN+rVV10", "program": "dft", "known_error": "In our tests on 74 crystals, 83 quadrupole couplings of various elements lay typically 10% from the measured ones, and within 25% four times in five, though small ones can be far off."}, "notes": ["The gradients are for atoms at rest. Vzz is the tensor's principal value of largest size. A coupling is the size of eQVzz/h, for the isotope's tabulated quadrupole moment Q (Stone, IAEA, INDC(NDS)-0833, 2021). A site's number counts its element's sites in the structure's order.", "The remaining notes are on the crystal's structure and ground state.", "The gap in r²SCAN+rVV10 is typically 20 to 30% too narrow, by our tests."], "caution": "Some of these results are doubtful; see the notes after them.", "values": {"sites": {"K1": {"Vzz_1e21_V_per_m2": 0.38, "asymmetry": 0.72, "Vzz_axis": "at 42° to its shortest bond (to P)", "isotope": "39K", "quadrupole_coupling_size_MHz": 0.557, "highest_NQR_line_MHz": 0.302}, "K2": {"Vzz_1e21_V_per_m2": -1.62, "asymmetry": 0.65, "Vzz_axis": "at 18° to its shortest bond (to P)", "isotope": "39K", "quadrupole_coupling_size_MHz": 2.36, "highest_NQR_line_MHz": 1.26}, "P1": {"Vzz_1e21_V_per_m2": -12.2, "asymmetry": 0.86}, "P2": {"Vzz_1e21_V_per_m2": -12.5, "asymmetry": 0.79}, "P3": {"Vzz_1e21_V_per_m2": -10.2, "asymmetry": 0.34}, "P4": {"Vzz_1e21_V_per_m2": -10.3, "asymmetry": 0.36}, "P5": {"Vzz_1e21_V_per_m2": -10.2, "asymmetry": 0.25}, "P6": {"Vzz_1e21_V_per_m2": -8.66, "asymmetry": 0.04}}}, "structure": {"cell": {"a": 10.408, "b": 13.93, "c": 10.249}, "sites": [["K", "4c", 0, 0.2047, 0.25], ["K", "8d", 0.2298, 0.4877, 0.0791], ["P", "4c", 0, 0.9705, 0.25], ["P", "8d", 0.0174, 0.3491, 0.5004], ["P", "8d", 0.0802, 0.1326, 0.8865], ["P", "8d", 0.0822, 0.3783, 0.8187], ["P", "8d", 0.0965, 0.2132, 0.5627], ["P", "8d", 0.1825, 0.2409, 0.7606]], "relaxed_in": "r²SCAN+rVV10", "starting_structure": "a calculated one from the Materials Project"}, "ground_state": {"method": "r²SCAN+rVV10", "program": "dft", "energy_above_hull_meV_per_atom": 0, "magnetic_order": "none"}, "notes_on_the_results": {"notes": ["Where the asymmetry is near 1, Vzz's sign and axis say little."]}, "run_times": {"this_property": ["r²SCAN+rVV10 single point with electric field gradients (56 atoms, 36 k-points): 43 s on 16 vCPUs (AMD EPYC)."]}}